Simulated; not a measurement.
{"formula": "Bi2ScAlO6", "space_group": "P2_1/c", "property": "orbital make-up of the electronic states", "method": {"name": "r²SCAN, with Löwdin's projections of the states", "program": "our DFT code", "known_error": "In our tests on 61 crystals, our DFT code and VASP agreed within 0.05 eV on a centre and 1 point on a share nine times in ten, but another choice of orbitals often changes a share by 10 to 60% of itself, and typically moves a centre by 0.1 eV, or by 0.3 for an early metal's d and 0.7 for a metal's p."}, "notes": ["Our DFT code projects the states on free atoms' orbitals, made orthogonal by Löwdin's method, and our own script averages over energy, so counts and shares are approximate.", "A shell's centre is the mean energy of the middle 80% of its filled states, over all its element's atoms, and its marks are the means around their 10% and 90% points. Its count includes its share of the bonds, so a formally empty shell has one too.", "What a shell has below the lowest energy that is counted, as in the 2s bands of N, O and F, is left out, so its count can be short.", "Energies are from the valence-band top, and states are counted down to −12 eV, or −17 for Bi 6s. A shell may have gaps between its marks, so its centre is a mean and needn't be a level. Weight in a distant band can pull a mark far out, and the centre too.", "The shares of the highest filled and the lowest empty state are means over any states that are degenerate with them. Those within 0.3 eV can differ, since a flatter band nearby can outweigh that state.", "The rest of the states lies in shells that aren't named, such as most elements' outer s, or in no orbital, as between the atoms. Most metals' empty p shells aren't projected on, so their neighbours' counts and shares take in part of that weight.", "The d shell of Sc is wide enough to take in part of the neighbours' states, so its weight in the filled states can be too high.", "These states are calculated without spin–orbit coupling, which would split Bi 6p.", "The remaining notes are on the crystal's structure and ground state.", "With spin–orbit coupling a gap in r²SCAN is usually too narrow, so it needn't be nearer the real one than the gap without."], "values": {"filled_shells": {"Bi 6s": {"electrons_per_atom": 1.8, "centre_eV": -8.52, "lower_mark_eV": -10.2, "upper_mark_eV": -0.8}, "Bi 6p": {"electrons_per_atom": 1.3, "centre_eV": -4.1, "lower_mark_eV": -5.5, "upper_mark_eV": -2.2}, "Sc 3d": {"electrons_per_atom": 1.2, "centre_eV": -3.53, "lower_mark_eV": -6.6, "upper_mark_eV": -1.5}, "Al 3p": {"electrons_per_atom": 0.6, "centre_eV": -4.44, "lower_mark_eV": -7.4, "upper_mark_eV": -2.8}, "O 2p": {"electrons_per_atom": 5.0, "centre_eV": -2.9, "lower_mark_eV": -5.3, "upper_mark_eV": -1.1}}, "shares_within_0.3_eV_of_the_valence_band_top_percent": {"O 2p": 80, "Bi 6s": 16, "Sc 3d": 1, "Bi 6p": 1, "the rest": 2}, "shares_within_0.3_eV_of_the_conduction_band_bottom_percent": {"Bi 6p": 61, "O 2p": 15, "Sc 3d": 10, "Al 3p": 1, "Bi 6s": 1, "the rest": 12}, "shares_of_the_highest_filled_state_percent": {"O 2p": 82, "Bi 6s": 15, "Sc 3d": 1, "the rest": 2}, "shares_of_the_lowest_empty_state_percent": {"Bi 6p": 61, "O 2p": 16, "Sc 3d": 7, "the rest": 16}}, "structure": {"cell": {"a": 5.446, "b": 5.612, "c": 9.506, "beta": 124.83}, "sites": [["Bi", "4e", 0.2433, 0.0428, 0.7508], ["Sc", "2a", 0, 0, 0], ["Al", "2d", 0.5, 0, 0.5], ["O", "4e", 0.1676, 0.1923, 0.4555], ["O", "4e", 0.2693, 0.7126, 0.456], ["O", "4e", 0.3513, 0.0238, 0.2615]], "relaxed_in": "r²SCAN", "starting_structure": "a calculated one from the Alexandria database"}, "ground_state": {"method": "r²SCAN", "program": "our DFT code", "energy_above_hull_meV_per_atom": 65, "magnetic_order": "none"}, "notes_on_the_results": {"notes": ["The remaining notes are on the crystal's structure and ground state.", "Without spin–orbit coupling, a wide gap in r²SCAN of an oxide of Bi is typically within about 10% of the measured edge of absorption."]}, "run_times": {"this_property": ["Our DFT code, r²SCAN single point with density of states (20 atoms, 100 k-points, 700-point k-mesh for the density of states): 32 s on 16 vCPUs (AMD EPYC)."]}}